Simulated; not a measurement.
{"formula": "In6Sn2Bi", "space_group": "C2/c", "property": "orbital make-up of the electronic states", "method": {"name": "r²SCAN, with Löwdin's projections of the states", "program": "our DFT code", "known_error": "In our tests on 61 crystals, our DFT code and VASP agreed within 0.05 eV on a centre and 1 point on a share nine times in ten, but another choice of orbitals often changes a share by 10 to 60% of itself, and typically moves a centre by 0.1 eV, or by 0.3 for an early metal's d and 0.7 for a metal's p."}, "notes": ["Our DFT code projects the states on free atoms' orbitals, made orthogonal by Löwdin's method, and our own script averages over energy, so counts and shares are approximate.", "A shell's centre is the mean energy of the middle 80% of its filled states, over all its element's atoms, and its marks are the means around their 10% and 90% points. Its count includes its share of the bonds, so a formally empty shell has one too.", "Energies are from the Fermi level, and states are counted down to −17 eV. A shell may have gaps between its marks, so its centre is a mean and needn't be a level. Weight in a distant band can pull a mark far out, and the centre too.", "Densities of states are of both spins, and are converged to about 5%, except beside narrow peaks and in dips. Those at the Fermi level are averaged over about 0.1 eV, so beside a steep edge they take in its tail.", "The rest of the states lies in shells that aren't named, such as most elements' outer s, or in no orbital, as between the atoms.", "These states are calculated without spin–orbit coupling, which would split Bi 6p, In 5p and Sn 5p.", "The remaining notes are on the crystal's structure and ground state.", "r²SCAN puts grey tin, the reference for Sn, about 0.1 eV per atom too far below white tin, the metal (against the real difference in Mehl et al., arXiv:2010.07168). So a metal's formation energy can be about 0.1 eV too high for each Sn atom, as our fit to measured intermetallics also finds, with a wide scatter. That changes its energy above the hull only where elemental Sn is a competing phase."], "caution": "The crystal's structure or ground state is in some doubt; see the notes after the results.", "values": {"filled_shells": {"In 5s": {"electrons_per_atom": 1.3, "centre_eV": -4.81, "lower_mark_eV": -8.3, "upper_mark_eV": -1.3}, "In 5p": {"electrons_per_atom": 1.7, "centre_eV": -3.44, "lower_mark_eV": null, "upper_mark_eV": -0.5}, "Sn 5s": {"electrons_per_atom": 1.5, "centre_eV": -6.69, "lower_mark_eV": -9.3, "upper_mark_eV": -2.2}, "Sn 5p": {"electrons_per_atom": 2.4, "centre_eV": -2.77, "lower_mark_eV": -6.8, "upper_mark_eV": -0.4}, "Bi 6s": {"electrons_per_atom": 1.7, "centre_eV": -10.75, "lower_mark_eV": -11.8, "upper_mark_eV": -4.9}, "Bi 6p": {"electrons_per_atom": 3.1, "centre_eV": -2.65, "lower_mark_eV": -6.0, "upper_mark_eV": -0.6}}, "states_at_the_fermi_level_per_eV_per_atom": 0.44, "mean_states_per_eV_per_atom_in_ranges_from_the_fermi_level": {"−1.5 to 0 eV": 0.51, "−0.3 to 0 eV": 0.48, "0 to 0.3 eV": 0.41, "0 to 1.5 eV": 0.44}, "shares_at_the_fermi_level_percent": {"In 5p": 43, "Sn 5p": 23, "In 5s": 15, "Bi 6p": 13, "Sn 5s": 3, "Bi 6s": 1, "the rest": 2}, "states_at_the_fermi_level_per_eV_per_atom_of_its_element": {"In 5s": 0.1, "In 5p": 0.28, "Sn 5s": 0.059, "Sn 5p": 0.46, "Bi 6s": 0.036, "Bi 6p": 0.52}}, "structure": {"cell": {"a": 13.873, "b": 12.024, "c": 6.881, "beta": 118.12}, "sites": [["In", "8f", 0.0416, 0.158, 0.5023], ["In", "8f", 0.1986, 0.309, 0.1665], ["In", "8f", 0.1548, 0.3899, 0.5274], ["Sn", "8f", 0.1624, 0.0626, 1.0025], ["Bi", "4e", 0, 0.5869, 0.25]], "relaxed_in": "r²SCAN", "starting_structure": "a calculated one from the Alexandria database"}, "ground_state": {"method": "r²SCAN", "program": "our DFT code", "energy_above_hull_meV_per_atom": 77, "magnetic_order": "none"}, "notes_on_the_results": {"notes": ["Part of In 5p lies far down, among the s bands, which pull its lower mark down to −8.8 eV, so that isn't given as a value.", "Within 1.5 eV of the Fermi level the density of states, per eV and atom and averaged over about 0.1 eV, is highest (0.56) at −0.50 eV. Within 1.5 eV of the Fermi level it is lowest (0.39) at +0.25 eV.", "The remaining notes are on the crystal's structure and ground state.", "The crystal's relaxation moved far from the starting structure."]}, "run_times": {"this_property": ["Our DFT code, r²SCAN single point with density of states (18 atoms, 96 k-points, 704-point k-mesh for the density of states): 2.5 min on 16 vCPUs (Intel Xeon)."]}}